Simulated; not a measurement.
{"formula": "Y5InSi2", "space_group": "I4/mcm", "property": "magnetic moments under pressure", "method": {"name": "r²SCAN, from cells of slightly less and more volume with the shape and atoms relaxed, at 0 K", "program": "dft", "known_error": "In our tests of r²SCAN on three strongly magnetic metals, the net moment's fall with pressure was within 12% of the measured one in two of them, but three times too small in YFe₂, and in 29 crystals whose d ln m/d ln V was 1 or more, another meta-GGA found no magnetic order in half, and typically differed by a factor of two in the rest."}, "caution": "The crystal's structure or ground state is in some doubt; see the notes after the results.", "values": {"log_moment_slope_with_log_volume": 0.71, "hydrostatic_bulk_modulus_GPa": 60.6}, "structure": {"cell": {"a": 7.782, "c": 13.851}, "sites": [["Y", "4c", 0, 0, 0], ["Y", "16l", 0.1624, 0.6624, 0.1386], ["In", "4a", 0, 0, 0.25], ["Si", "8h", 0.3617, 0.8617, 0]], "relaxed_in": "r²SCAN", "starting_structure": "a calculated one from the Alexandria database"}, "ground_state": {"method": "r²SCAN", "program": "dft", "energy_above_hull_meV_per_atom": 0, "magnetic_order": "ferromagnetic", "kind_of_order_is_decided_in_this_method": false}, "notes_on_the_results": {"notes": ["With 2% less and more volume (steps of 0.02 in ln V), and the shape and atoms relaxed, in the same magnetic order, the pressure changes by +1.26 and −1.17 GPa, which is a bulk modulus of 60.6 GPa. Each 1% of volume changes a by 0.36% and c by 0.29%.", "The integral of the spin density's size, which is 0.12 μB per atom, changes by −1.61% when squeezed and by +1.23% when stretched, so d ln m/d ln V is 0.71. The net moment changes by −0.012 and +0.008 μB per formula unit.", "The remaining notes are on the crystal's structure and ground state.", "The magnetic order is undecided, since a rougher run with opposed spins, which are slight within the atomic spheres, ended near or below parallel spins and wasn't followed up. DFT often gives a metal weak moments that the real one lacks, so this one's may not be real."]}, "run_times": {"this_property": ["r²SCAN relaxation in a fixed cell, 5 runs (16 atoms, 245 k-points, spin-polarised): from 36 s (1 step) to 77 s (5 steps) on 16 vCPUs (AMD EPYC), summing to 4.2 min."]}}